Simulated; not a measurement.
{"formula": "Ba2Au3Al4Sn", "space_group": "P-4m2", "property": "orbital make-up of the electronic states", "method": {"name": "r²SCAN, with Löwdin's projections of the states", "program": "our DFT code", "known_error": "In our tests on 61 crystals, our DFT code and VASP agreed within 0.05 eV on a centre and 1 point on a share nine times in ten, but another choice of orbitals often changes a share by 10 to 60% of itself, and typically moves a centre by 0.1 eV, or by 0.3 for an early metal's d and 0.7 for a metal's p."}, "notes": ["Our DFT code projects the states on free atoms' orbitals, made orthogonal by Löwdin's method, and our own script averages over energy, so counts and shares are approximate.", "A shell's centre is the mean energy of the middle 80% of its filled states, over all its element's atoms, and its marks are the means around their 10% and 90% points. Its count includes its share of the bonds, so a formally empty shell has one too.", "Energies are from the Fermi level, and states are counted down to −12 eV, or −17 for Ba 5p, Al 3p, Sn 5s and Sn 5p. A shell may have gaps between its marks, so its centre is a mean and needn't be a level. Weight in a distant band can pull a mark far out, and the centre too.", "Densities of states are of both spins, and are converged to about 5%, except beside narrow peaks and in dips. Those at the Fermi level are averaged over about 0.1 eV, so beside a steep edge they take in its tail.", "The rest of the states lies in shells that aren't named, such as most elements' outer s, or in no orbital, as between the atoms. Most metals' empty p shells aren't projected on, so their neighbours' counts and shares take in part of that weight.", "The empty d shell of Ba is projected on for the shares, and not for the counts.", "The d shell of Ba is wide enough to take in part of the neighbours' states, so its weight at the Fermi level can be too high.", "These states are calculated without spin–orbit coupling, which would split Au 5d, Ba 5p and Sn 5p."], "structure": {"cell": {"a": 4.636, "c": 10.889}, "sites": [["Ba", "2g", 0, 0.5, 0.2535], ["Au", "1a", 0, 0, 0], ["Au", "2g", 0, 0.5, 0.6186], ["Al", "1c", 0.5, 0.5, 0.5], ["Al", "1d", 0, 0, 0.5], ["Al", "2g", 0, 0.5, 0.8588], ["Sn", "1b", 0.5, 0.5, 0]], "relaxed_in": "r²SCAN", "starting_structure": "a calculated one from the Alexandria database"}, "values": {"filled_shells": {"Ba 5p": {"electrons_per_atom": 6.0, "centre_eV": -13.39, "lower_mark_eV": -13.5, "upper_mark_eV": -12.2}, "Au 5d": {"electrons_per_atom": 9.6, "centre_eV": -5.1, "lower_mark_eV": -6.0, "upper_mark_eV": -4.0}, "Al 3p": {"electrons_per_atom": 2.4, "centre_eV": -2.86, "lower_mark_eV": -7.8, "upper_mark_eV": -0.3}, "Sn 5s": {"electrons_per_atom": 1.4, "centre_eV": -7.65, "lower_mark_eV": -9.5, "upper_mark_eV": -2.8}, "Sn 5p": {"electrons_per_atom": 3.0, "centre_eV": -3.29, "lower_mark_eV": -7.0, "upper_mark_eV": -0.9}}, "states_at_the_fermi_level_per_eV_per_atom": 0.48, "mean_states_per_eV_per_atom_in_ranges_from_the_fermi_level": {"−1.5 to 0 eV": 0.45, "−0.3 to 0 eV": 0.47, "0 to 0.3 eV": 0.48, "0 to 1.5 eV": 0.33}, "shares_at_the_fermi_level_percent": {"Al 3p": 42, "Ba 5d": 27, "Sn 5p": 6, "Au 5d": 5, "Sn 5s": 1, "the rest": 18}, "states_at_the_fermi_level_per_eV_per_atom_of_its_element": {"Ba 5d": 0.65, "Au 5d": 0.088, "Al 3p": 0.51, "Sn 5s": 0.054, "Sn 5p": 0.29}}, "ground_state": {"method": "r²SCAN", "program": "our DFT code", "energy_above_hull_meV_per_atom": 72, "magnetic_order": "none"}, "notes_on_the_results": {"notes": ["Within 1.5 eV of the Fermi level the density of states, per eV and atom and averaged over about 0.1 eV, is highest (0.62) at −0.40 eV. It stays above half of that from −2.98 to +0.88 eV, which reaches beyond those 1.5 eV. Within 1.5 eV of the Fermi level it is lowest (0.20) at +1.30 eV."]}, "run_times": {"this_property": ["Our DFT code, r²SCAN single point with density of states, 2 runs (10 atoms, 256 k-points, 1,176-point k-mesh for the density of states): 50 to 52 s each on 16 vCPUs (Intel Xeon).", "Of these, the runs added for the analysis of the shells (methods run: r²SCAN) used 13 vCPU-minutes.", "Of these, the runs added for the analysis of the Fermi level (methods run: r²SCAN) used 14 vCPU-minutes.", "A calculation may also rest on runs that weren't added for it."]}}